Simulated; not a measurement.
{"formula": "La2RhPdZn", "space_group": "P2_1/m", "property": "plasma frequency and Fermi velocity", "method": {"name": "r²SCAN", "program": "The DFT code and BoltzTraP2 26.3.1", "known_error": "In our tests on 28 metals, its plasma frequencies missed the measured ones by 13% in the median and were mostly too high, most of all in the magnets Fe and FeSn, at 1.7 and 2.6 times the measured."}, "notes": ["BoltzTraP2 interpolated the bands from 666 irreducible k-points. The sums over the Fermi surface are at 300 K, without spin–orbit coupling. The plasma frequency is Drude's, unscreened. All electrons are taken to have one mean free path λ, which isn't calculated. Correlations that make electrons heavier are left out."], "structure": {"cell": {"a": 7.43, "b": 4.146, "c": 8.046, "beta": 110.89}, "sites": [["La", "2e", 0.0374, 0.25, 0.2115], ["La", "2e", 0.6297, 0.25, 0.3615], ["Rh", "2e", 0.1083, 0.25, 0.6244], ["Pd", "2e", 0.6747, 0.25, 0.8441], ["Zn", "2e", 0.3512, 0.25, 0.9478]], "relaxed_in": "r²SCAN", "starting_structure": "a calculated one from the Alexandria database"}, "values": {"plasma_frequency_eV": 2.72, "rms_fermi_velocity_1e5_m_per_s": 3.24, "resistivity_times_mean_free_path_1e-16_ohm_m2": 23.6, "lowest_plasma_frequency_eV": 2.28, "highest_plasma_frequency_eV": 3.1, "resistivity_times_mean_free_path_along_best_axis_1e-16_ohm_m2": 18.9, "resistivity_times_mean_free_path_along_worst_axis_1e-16_ohm_m2": 29.8}, "ground_state": {"method": "r²SCAN", "program": "dft", "energy_above_hull_meV_per_atom": 44, "magnetic_order": "none"}, "notes_on_the_results": {"notes": ["The plasma frequency is 3.10 eV along b, 2.71 at 14° from [10−1] and 2.28 at 9° from [101], with a root mean square of 2.72. On their own k-mesh, these sums have 0.62 states per eV and atom at the Fermi level.", "The resistivity times λ is 18.9 × 10⁻¹⁶ Ω m² along b, 24.5 at 16° from [10−1] and 29.8 at 11° from [101], with a harmonic mean of 23.6."]}, "run_times": {"this_property": ["r²SCAN single point with band energies, 5 runs (10 atoms, 192 k-points): from 16 s (bands at 98 k-points) to 32 s (bands at 320 k-points) on 16 vCPUs (AMD EPYC), summing to 2.1 min.", "BoltzTraP2, band interpolation and Boltzmann transport, 3 runs (10 atoms, 5 bands): from 2 s (98 irreducible k-points) to 5 s (666 irreducible k-points) on 4 vCPUs (AMD EPYC), summing to 10 s.", "Together these used 34 vCPU-minutes."]}}